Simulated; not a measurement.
{"formula": "YRh2IrC", "space_group": "P4/mmm", "property": "Bader charges", "method": {"name": "r²SCAN, with Bader's analysis of the density", "program": "our DFT code", "known_error": "In our tests on over 100 crystals, our DFT code's and VASP's mean charges of an element differed by 0.01 e in the median, and by about 0.3 e at most, in perchlorates, where our DFT code's match a calculation with all the electrons."}, "notes": ["A Bader charge is not an oxidation state: in a salt it's usually smaller, and in an alloy it also counts how the atoms share the space.", "Our own script averages the atoms' charges, and gives any maximum of the density on a bond between two like atoms of a non-metal or metalloid to those atoms.", "Electrons between the atoms, as in an electride, count as an atom's unless the density has a maximum there.", "The values leave out spin–orbit coupling."], "structure": {"cell": {"a": 4.219, "c": 4.062}, "sites": [["Y", "1a", 0, 0, 0], ["Rh", "2e", 0, 0.5, 0.5], ["Ir", "1c", 0.5, 0.5, 0], ["C", "1d", 0.5, 0.5, 0.5]], "relaxed_in": "r²SCAN", "starting_structure": "a calculated one from the Alexandria database"}, "values": {"mean_charges_e": {"Y": 1.77, "Rh": -0.26, "Ir": -0.42, "C": -0.82}, "mean_basin_volumes_Å3": {"Y": 13.0, "Rh": 16.6, "Ir": 18.6, "C": 7.6}}, "ground_state": {"method": "r²SCAN", "program": "our DFT code", "energy_above_hull_meV_per_atom": 68, "magnetic_order": "none"}, "notes_on_the_results": {"notes": ["The remaining notes are on the crystal's structure and ground state.", "Spin–orbit coupling takes the ground state's density of states at the Fermi level from 0.15 to 0.09 per eV per atom."]}, "run_times": {"this_property": ["Our DFT code, r²SCAN single point with Bader charges (5 atoms, 1,152 k-points): 20 s on 4 vCPUs (Intel Xeon)."]}}